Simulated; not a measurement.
{"conductor": "Co (hcp)", "space_group": "P6_3/mmc (194)", "shape": "a free-standing (0001) film", "atoms_in_the_bare_cut's_repeat": "Co7", "nominal_thickness_nm_at_PBEsol's_lattice": 1.39, "series": ["The (0001) films of Co (hcp)"], "about": "The ballistic conductance counts the channels that are open along the current, with the atoms at rest. It's the most that this perfect periodic structure could pass, with ideal contacts, and isn't a resistivity: a real line conducts far less once it's longer than a mean free path, and roughness can scatter its surface's states most.", "method": "Plane-wave PAW DFT in VASP, in PBEsol, r²SCAN and RPBE, at 450 eV, with the datasets Co, about 15 Å of vacuum and no dipole correction. The structure is PBEsol's, and in r²SCAN and RPBE it's scaled evenly to that method's own bulk volume, without being relaxed again. The self-consistent run, which gives the work function, has a Gaussian smearing of 0.06 eV, and k-points that span 60 Å or more. In its fixed potential we took the bands and their slopes at 1628 k-points in PBEsol, on a mesh that is 3 times as fine near the Fermi level. Our own script then continued each level linearly across its cell of that mesh, found the chemical potential at 300 K, and averaged the number of open channels over the electrons' energies. The bulk's values are calculated likewise, along the same direction. The nominal thickness is that of a layer that holds the conductor's atoms at the bulk's mean volume for an atom. The excess energy is at 0 K, over as much of the bulk crystal as its atoms make. 1 fΩ m² is 10⁻¹⁵ Ω m², and one quantum is 77.5 µS.", "structure_found_by": "It's a flat cut through the crystal. It keeps PBEsol's bulk lattice along its plane, in the shortest repeat. PBEsol relaxed all its atoms, both as cut and from a shaken start with no symmetry. The shaken one ended no lower, to within 4 meV, so PBEsol then relaxed the other. Longer repeats and other packings weren't searched, so it needn't be the lowest form, and a real film might reconstruct or break up. PBEsol's relaxation has 0.1 eV of smearing, and k-points that span 40 Å or more. With those it also tried a start with parallel moments and one with mixed signs. As in the bulk, it was relaxed with moments, and the lowest state was kept. The other methods start from its moments. Each method's final run also started from larger moments, whose state is taken, with no further relaxation, if it's over 3 meV lower. Another magnetic order may be lower still.", "tests": "Our sums gave free electrons' exact conductance within 1% in one, two and three dimensions, but they can miscount at a node or a small gap, usually upwards, unless the mesh there is very fine. Several metals' bulk conductances are within about 1% of those that a second code, our DFT code, gave by another method, and CoSi's and CuAl2's within 3%. A finer mesh moved most tested bulks' by at most about 1%. In seven films, of Cu, Ru, Mo, NiAl, MoP, CoSi and NbAs, a cutoff of 600 eV, 5 Å more vacuum, denser k-points or a finer mesh for the bands moved r²SCAN's conductance by at most 1.1%, its excess energy by 0.4% and its work function by 0.03 eV (0.7%). ", "lab_check": "The conductance hasn't been checked against measurements. The work functions missed our check, on 24 clean faces of ten elements, in films of 1.5 nm or more, against Derry, Kern and Worth's recommended values (as arXiv:1902.07811 quotes them). On average r²SCAN's were 0.28 eV (5.9%) off, PBEsol's 0.20 eV (4.2%) and RPBE's 0.41 eV (8.7%), mostly too low, where our mark was 5%. Their changes between faces were 38 to 43% off, against a mark of 35%, though about 89% had the right sign.", "results": {"PBEsol": {"ballistic_conductance_along": {"[11-20]": {"in_quanta_of_2e2_over_h_per_nm_of_width": 21.0, "per_area_of_the_cross_section_per_fOhm_m2": 1.17, "the_bulk's_per_fOhm_m2": 1.12, "over_the_bulk's": 1.05, "quanta_with_the_chemical_potential_shifted_by_eV": {"-0.2": 21.3, "-0.1": 21.2, "+0.1": 20.7, "+0.2": 22.4}, "percent_in_the_up_spin": 44, "conductivity_over_the_bulk's_if_all_states_had_one_lifetime": 1.07}, "[1-100]": {"in_quanta_of_2e2_over_h_per_nm_of_width": 20.4, "per_area_of_the_cross_section_per_fOhm_m2": 1.14, "the_bulk's_per_fOhm_m2": 1.09, "over_the_bulk's": 1.05, "quanta_with_the_chemical_potential_shifted_by_eV": {"-0.2": 20.8, "-0.1": 20.8, "+0.1": 20.0, "+0.2": 21.8}, "percent_in_the_up_spin": 42, "conductivity_over_the_bulk's_if_all_states_had_one_lifetime": 1.07}}, "density_of_states_at_the_chemical_potential_per_eV_and_atom_of_the_conductor": 0.849, "the_bulk's_density_of_states": 0.832, "work_function_eV": 5.11, "excess_energy_eV_per_atom": 0.235, "excess_energy_per_nominal_surface_J_m2": 2.53, "moments_in_the_atoms'_spheres_muB": {"least": 1.55, "most": 1.69, "sum": 11.25}}, "r²SCAN": {"lengths_scaled_by": 1.0093, "ballistic_conductance_along": {"[11-20]": {"in_quanta_of_2e2_over_h_per_nm_of_width": 20.2, "per_area_of_the_cross_section_per_fOhm_m2": 1.12, "the_bulk's_per_fOhm_m2": 1.06, "over_the_bulk's": 1.05, "quanta_with_the_chemical_potential_shifted_by_eV": {"-0.2": 17.6, "-0.1": 19.0, "+0.1": 20.8, "+0.2": 20.0}, "percent_in_the_up_spin": 51, "conductivity_over_the_bulk's_if_all_states_had_one_lifetime": 1.1}, "[1-100]": {"in_quanta_of_2e2_over_h_per_nm_of_width": 19.5, "per_area_of_the_cross_section_per_fOhm_m2": 1.08, "the_bulk's_per_fOhm_m2": 1.03, "over_the_bulk's": 1.05, "quanta_with_the_chemical_potential_shifted_by_eV": {"-0.2": 17.0, "-0.1": 18.4, "+0.1": 20.1, "+0.2": 19.2}, "percent_in_the_up_spin": 49, "conductivity_over_the_bulk's_if_all_states_had_one_lifetime": 1.1}}, "density_of_states_at_the_chemical_potential_per_eV_and_atom_of_the_conductor": 0.8, "the_bulk's_density_of_states": 0.786, "work_function_eV": 4.93, "excess_energy_eV_per_atom": 0.21, "excess_energy_per_nominal_surface_J_m2": 2.21, "moments_in_the_atoms'_spheres_muB": {"least": 1.81, "most": 1.89, "sum": 12.85}}, "RPBE": {"lengths_scaled_by": 1.0247, "ballistic_conductance_along": {"[11-20]": {"in_quanta_of_2e2_over_h_per_nm_of_width": 20.7, "per_area_of_the_cross_section_per_fOhm_m2": 1.13, "the_bulk's_per_fOhm_m2": 1.07, "over_the_bulk's": 1.06, "quanta_with_the_chemical_potential_shifted_by_eV": {"-0.2": 19.6, "-0.1": 20.8, "+0.1": 20.1, "+0.2": 21.3}, "percent_in_the_up_spin": 45, "conductivity_over_the_bulk's_if_all_states_had_one_lifetime": 1.08}, "[1-100]": {"in_quanta_of_2e2_over_h_per_nm_of_width": 20.1, "per_area_of_the_cross_section_per_fOhm_m2": 1.1, "the_bulk's_per_fOhm_m2": 1.04, "over_the_bulk's": 1.06, "quanta_with_the_chemical_potential_shifted_by_eV": {"-0.2": 19.0, "-0.1": 20.3, "+0.1": 19.4, "+0.2": 20.6}, "percent_in_the_up_spin": 43, "conductivity_over_the_bulk's_if_all_states_had_one_lifetime": 1.08}}, "density_of_states_at_the_chemical_potential_per_eV_and_atom_of_the_conductor": 0.997, "the_bulk's_density_of_states": 0.903, "work_function_eV": 4.73, "excess_energy_eV_per_atom": 0.183, "excess_energy_per_nominal_surface_J_m2": 1.87, "moments_in_the_atoms'_spheres_muB": {"least": 1.66, "most": 1.76, "sum": 11.88}}}, "agreement_on_the_conductance_per_area": {"[11-20]": {"range_across_methods_as_percent_of_their_mean": 5, "it_is": "above the bulk's in every method"}, "[1-100]": {"range_across_methods_as_percent_of_their_mean": 5, "it_is": "above the bulk's in every method"}}, "inside_the_film": {"about": "In PBEsol. The shares of the conductance along [11-20] weigh each state by its projections on the atoms' spheres, which favour d orbitals.", "layers": 7, "spacings_of_the_top_layers_in_the_bulk_and_here_A": [[1.981, 1.925], [1.981, 2.006], [1.981, 1.97]], "percent_of_the_conductance_by_layer_from_the_top": [["Co", 15.8], ["Co", 11.8], ["Co", 15.8], ["Co", 13.1], ["Co", 15.8], ["Co", 11.8], ["Co", 15.8]]}, "structure_in_PBEsol": {"repeat_A": [[2.454, 0.0, 0.0], [1.227, 2.1252, 0.0]], "currents'_directions": {"[11-20]": [1.0, 0.0, 0.0], "[1-100]": [0.0, -1.0, 0.0]}, "atoms_A": [["Co", 1.227, 0.708, 7.549], ["Co", 2.454, 1.417, 9.473], ["Co", 1.227, 0.708, 11.48], ["Co", 2.454, 1.417, 13.45], ["Co", 1.227, 0.708, 15.42], ["Co", 2.454, 1.417, 17.427], ["Co", 1.227, 0.708, 19.351]], "their_moments_muB": [1.7, 1.61, 1.56, 1.58, 1.56, 1.61, 1.7]}, "run_times": ["PBEsol relaxation of a bulk crystal, in VASP, 2 runs (2 atoms): 19 to 57 s each on 16 vCPUs (AMD EPYC).", "PBEsol bands of a bulk crystal, in VASP (2 atoms): 169 s on 16 vCPUs (AMD EPYC).", "r²SCAN relaxation of a bulk crystal, in VASP, 2 runs (2 atoms): 47 to 175 s each on 16 vCPUs (AMD EPYC).", "r²SCAN bands of a bulk crystal, in VASP (2 atoms): 511 s on 16 vCPUs (AMD EPYC).", "RPBE relaxation of a bulk crystal, in VASP, 2 runs (2 atoms): 31 to 58 s each on 16 vCPUs (AMD EPYC).", "RPBE bands of a bulk crystal, in VASP (2 atoms): 154 s on 16 vCPUs (AMD EPYC).", "PBEsol relaxation of a film, in VASP, 3 runs (7 atoms): 116 to 678 s each on 16 vCPUs (AMD EPYC).", "PBEsol single point of a film, in VASP, 3 runs (7 atoms): 93 to 158 s each on 16 vCPUs (AMD EPYC, Intel Xeon).", "PBEsol bands of a film, in VASP (7 atoms): 2,503 s on 16 vCPUs (Intel Xeon).", "PBEsol single point of a bulk crystal, in VASP (2 atoms): 36 s on 16 vCPUs (AMD EPYC).", "r²SCAN bands of a film, in VASP (7 atoms): 3,644 s on 16 vCPUs (AMD EPYC).", "r²SCAN single point of a film, in VASP (7 atoms): 809 s on 16 vCPUs (AMD EPYC).", "r²SCAN single point of a bulk crystal, in VASP (2 atoms): 75 s on 16 vCPUs (AMD EPYC).", "RPBE bands of a film, in VASP (7 atoms): 1,061 s on 16 vCPUs (AMD EPYC).", "RPBE single point of a film, in VASP (7 atoms): 128 s on 16 vCPUs (AMD EPYC).", "RPBE single point of a bulk crystal, in VASP (2 atoms): 36 s on 16 vCPUs (AMD EPYC)."]}